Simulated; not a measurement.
{"formula": "LiBaNpF8", "space_group": "I-4", "property": "effective masses", "method": {"name": "r²SCAN without spin–orbit coupling or phonons, as the bare bands' conductivity masses, averaged over each edge's carriers at 300 K", "program": "The DFT code and BoltzTraP2 26.3.1"}, "notes": ["A carrier's mass is the harmonic mean over directions.", "The distance to the next band is the least at one k-point, among the states within 0.1 eV of the edge.", "A density-of-states mass is that of one band with both spins which would hold as many carriers.", "The moments are held in their order, which a real crystal may have lost at 300 K. Another order, even of nearly the same energy, can halve or double a heavy mass.", "Values are capped at 50 mₑ. A heavier mass is only rough, and the interpolation's noise can make it far too light.", "In reality an actinide's 5f bands are much changed by spin–orbit coupling and by correlation, which are left out, so the figures for any edge that is made of them are only a rough guide.", "Coordinates of k are in the reciprocal axes of the conventional cell.", "The remaining notes are on the crystal's structure and ground state.", "A partly filled 5f shell has several states in r²SCAN, and a calculation can end in one that is up to 0.1 eV per atom above the lowest, with another gap and another ranking of the magnetic orders.", "The ground state's moments on neptunium are the spins alone, without the orbital moments that spin–orbit coupling brings. The real moments on neptunium, and their order, may be quite different, or they may vanish.", "r²SCAN puts the filled 5f levels of neptunium too high and the empty ones too low, so the real gap may be much wider than r²SCAN's, as it was by 1.5 to 2 eV in our tests of three dioxides.", "The ground state's two gaps alone don't show whether spin–orbit coupling has inverted the bands.", "With spin–orbit coupling a gap in r²SCAN is usually too narrow, unless the bands are inverted, so it needn't be nearer the real one than the gap without.", "r²SCAN can choose the wrong magnetic order, or give one to a crystal that really has none."], "caution": "Some of these results are doubtful; see the notes after them.", "values": {"electron_mass_mₑ": "over 50", "electron_masses_by_direction_mₑ": {"in the ab plane": "over 50", "along c": "over 50"}, "electron_density_of_states_mass_mₑ": 32, "effective_density_of_conduction_states_at_300_K_per_cm3": 4.5e+21, "conduction_bottom_at": "near k = (0.17, 0.41, 0)", "distance_to_the_next_conduction_band_of_its_spin_eV": 0.0, "distance_to_the_conduction_bottom_of_the_other_spin_eV": 0.94, "hole_mass_mₑ": "over 50", "hole_masses_by_direction_mₑ": {"in the ab plane": "over 50", "along c": "over 50"}, "hole_density_of_states_mass_mₑ": 18, "effective_density_of_valence_states_at_300_K_per_cm3": 2e+21, "valence_top_at": "zone-boundary point k = (0, 0, 1)", "distance_to_the_next_valence_band_of_its_spin_eV": 0.23, "distance_to_the_valence_top_of_the_other_spin_eV": 1.79}, "structure": {"cell": {"a": 5.251, "c": 12.539}, "sites": [["Li", "2a", 0, 0, 0], ["Ba", "2c", 0, 0.5, 0.25], ["Np", "2b", 0, 0, 0.5], ["F", "8g", 0.1494, 0.2117, 0.6366], ["F", "8g", 0.1794, 0.7211, 0.0608]], "relaxed_in": "r²SCAN", "starting_structure": "a calculated one, made by putting other elements into a structure from the Materials Project or the Crystallography Open Database and relaxing it with the learned potential PET-OMat"}, "ground_state": {"method": "r²SCAN", "program": "dft", "energy_above_hull_meV_per_atom": 35, "magnetic_order": "ferromagnetic", "kind_of_order_is_decided_in_this_method": false}, "notes_on_the_results": {"notes": ["Spin–orbit coupling, which is left out, takes much of r²SCAN's gap, so the real masses may be far from these, and even several times lighter.", "Electrons, whose edge lies at a point near k = (0.17, 0.41, 0): 110 mₑ in the ab plane and 270 along c, with a harmonic mean of 140. Their density-of-states mass, that of one band with both spins which would hold as many carriers as all their valleys do, is 31.8 mₑ. At the edge's own wavevector, the next band of its spin lies 0.05 eV higher. Among the states within 0.1 eV of the edge, that vertical distance falls to zero. The other spin's edge lies about 0.94 eV higher.", "Holes, whose edge lies at the zone-boundary point k = (0, 0, 1): 61 mₑ in the ab plane and 4400 along c, with a harmonic mean of 90. Their density-of-states mass, that of one band with both spins which would hold as many carriers as all their valleys do, is 18.2 mₑ. At the edge's own wavevector, the next band of its spin lies 0.32 eV lower. Among the states within 0.1 eV of the edge, that vertical distance falls to about 0.23 eV. The other spin's edge lies about 1.79 eV lower.", "HSE06 puts the valence top at Γ, so the holes' masses may differ from these.", "The gap of these bands, 0.75 eV, is well under HSE06's, 3.08, so their edges may be other states than the real ones, or have other shapes.", "The remaining notes are on the crystal's structure and ground state.", "The magnetic order is undecided, since the lowest states are too close to rank with confidence."], "on_the_method": {"known_error": "We have no test on magnets or on bands as narrow as its electrons' and holes', whose masses depend strongly on the functional, and whose real carriers often hop as small polarons."}}, "run_times": {"this_property": ["r²SCAN single point with band energies, 4 runs (11 atoms, 256 k-points, spin-polarised): from 18 s (bands at 40 k-points) to 36 s (bands at 320 k-points) on 16 vCPUs (AMD EPYC), summing to 1.8 min.", "r²SCAN single point with band energies (11 atoms, 256 k-points, bands at 1 k-point, spin-polarised): 86 s on 4 vCPUs (Intel Xeon).", "BoltzTraP2, band interpolation and Boltzmann transport (11 atoms, 4 bands, 49 irreducible k-points): 4 s on 4 vCPUs (AMD EPYC).", "Together these used 35 vCPU-minutes."]}}